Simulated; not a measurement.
{"formula": "Mn2Se3", "space_group": "R-3m", "property": "relaxed structure and formation energy", "method": {"name": "r²SCAN+rVV10", "program": "dft", "known_error": "On layered crystals in our tests, it missed measured formation enthalpies by 0.08 eV per atom and volumes by 1.9% on average. Its competing phases and elements may have used any of our builds. Put on one zero, their energies agreed within 0.13 meV per atom in nine of ten, but about one magnetic run in fifty ended in another state."}, "notes": ["A learned potential took the relaxation's first steps, and DFT finished it. No distortion of lower symmetry was looked for, except any that an order of spins or orbitals brings, so the crystal may be unstable against one.", "The hull is built from a list of measured and predicted phases of these elements, in the same method. Most of those were relaxed by a learned potential and then loosely by DFT, which in a few left the potential's cell as it was.", "In our tests the cohesive energies of 22 transition metals missed by 0.4 eV per atom on average, and a compound carries its elements' errors in proportion.", "The states at the Fermi level are averaged over about 0.1 eV.", "A label such as Se1 counts that element's sites, in the structure's order.", "The formation energy is relative to antiferromagnetic δ-Mn (lower in r²SCAN+rVV10 than its usual form) and trigonal Se.", "Without a U, r²SCAN+rVV10 can turn an insulating sulfide or selenide with moments into a metal, as r²SCAN did GaV₄S₈ in our tests, though most such metals had no gap in HSE06 either.", "r²SCAN+rVV10 can give a metal moments that are too large, or that the real one lacks, and can choose the wrong order.", "r²SCAN's large moments on Mn made several metals' volumes over 5% too large in our tests."], "caution": "Some of these results are doubtful; see the notes after them.", "structure": {"cell": {"a": 3.668, "c": 26.711}, "sites": [["Mn", "6c", 0, 0, 0.3953], ["Se", "3a", 0, 0, 0], ["Se", "6c", 0, 0, 0.2221]], "relaxed_in": "r²SCAN+rVV10", "before_relaxation": {"source": "a calculated one from the Alexandria database", "space_group": "R-3m", "cell": {"a": 3.685, "c": 27.406}, "sites": [["Mn", "6c", 0, 0, 0.394], ["Se", "3a", 0, 0, 0], ["Se", "6c", 0, 0, 0.2248]]}}, "values": {"formation_energy_eV_per_atom": -0.75, "energy_above_hull_meV_per_atom": 34, "cohesive_energy_eV_per_atom": 3.76, "band_gap_eV": 0.0, "states_at_fermi_level_per_eV_per_atom": 0.23, "unenhanced_sommerfeld_coefficient_mJ_per_K2_per_mol_of_atoms": 0.54, "density_g_per_cm3": 5.55, "volume_Å3_per_atom": 20.75, "magnetic_order": "ferromagnetic", "kind_of_order_is_decided_in_this_method": true, "net_moment_μB_per_formula_unit": 8.0, "dimensions_of_bonding": 2, "is_polar": false, "nearest_neighbours_Å": {"Mn–Se": 2.49}, "neighbours": {"Mn": "6 Se (3 at 2.49 and 3 at 2.69 Å) [MnSe₆ octahedron, angles 86 to 95°]", "Se1": "6 Mn at 2.69 Å", "Se2": "3 Mn at 2.49 Å"}, "shortest_distances_of_other_pairs_Å": {"Mn–Mn": 3.67}, "lowest_mixture_of_other_formulas": [{"formula": "MnSe2", "space_group": "P-3m1", "share_of_atoms": 0.6, "formation_energy_eV_per_atom": -0.685, "structure_is_by_analogy": true}, {"formula": "MnSe", "space_group": "P6_3/mmc", "share_of_atoms": 0.4, "formation_energy_eV_per_atom": -0.93, "structure_is_from": "the Materials Project"}], "energy_above_that_mixture_meV_per_atom": 34}, "notes_on_the_results": {"notes": ["Through its 6 Se, Mn shares edges with 9 Mn, and corners with 3 Mn (Mn–Se–Mn 180°).", "The strongest bonds, judged by their lengths, form layers, and the shortest contact between those is Se–Se at 3.64 Å.", "Another structure of this formula, one from Alexandria in space group C2/m, lies 28 meV per atom below the crystal. That structure has a formation energy of −0.777 eV per atom and 21.0 Å³ per atom, and is listed with 10 atoms in its primitive cell. On its own mesh of k-points, that structure's gap is zero in r²SCAN+rVV10 (a full calculation may find another magnetic order, and a gap that differs by about 1 eV).", "The MnSe₂ in the mixture lies 50 meV per atom below a measured form, which is in space group Pa-3 (COD 1010097).", "The Mn ions lie on a symmetry axis and, by a rough count from the net moment, may have their d level partly filled, and no run started from a Jahn–Teller distortion that alternates from ion to ion. So r²SCAN+rVV10 could have missed a gap that needs such a distortion, or an order of the orbitals or charges.", "Its electrons could fill whole bands, but these overlap the next by at least 1.50 eV."]}, "run_times": {"relaxation_and_ground_state": ["The learned potential PET-OMat, first guess at the structure, which DFT may not use (5 atoms): 9 s on 4 vCPUs (AMD EPYC).", "r²SCAN+rVV10 single point, 3 runs (5 atoms, spin-polarised): from 6 s (100 k-points) to 13 s (512 k-points, light settings) on 4 vCPUs, summing to 31 s.", "r²SCAN+rVV10 single point, 9 runs (spin-polarised, light settings): from 5 s (10 atoms, 256 k-points) to 19 s (20 atoms, 256 k-points) on 16 vCPUs, summing to 98 s.", "r²SCAN+rVV10 relaxation, 6 runs (spin-polarised): from 10 s (5 atoms, 432 k-points, 7 steps) to 55 s (20 atoms, 96 k-points, 9 steps) on 16 vCPUs (Intel Xeon), summing to 2.1 min.", "r²SCAN+rVV10 single point with band energies, 2 runs (5 atoms, 968 k-points, spin-polarised): 11 s (bands at 42 k-points) and 14 s (bands at 267 k-points) on 16 vCPUs (Intel Xeon).", "Together these used 69 vCPU-minutes."]}}